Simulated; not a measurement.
{"formula": "Zn2Si2AsP3", "space_group": "C2", "property": "point defect", "of": {"defect": "Li on Zn's site"}, "method": {"name": "DD-RSH-CAM supercell at one k-point, with the atoms held where r²SCAN left them after a search in PBEsol, and corrected for its size", "program": "VASP 6.6.1, with our DFT code for the band gap and the permittivities, and pydefect 0.10.1 for the correction", "known_error": "Four deep acceptors' levels were 0.4 to 1.2 eV deeper than measured."}, "notes": ["Charges from +1 to −1 were calculated, in a supercell of 48 atoms whose images lie 10.1 Å apart. There, at one k-point, VASP relaxed six defect structures with PBEsol, and then, with r²SCAN, the best at each charge that the defect held. A relaxation stops, often at its first step in the second functional, once it is predicted to gain under 4 meV more in the first or 8 meV in the second, and that gain is counted. One that runs out of steps may have up to 50 meV left. The size correction (after Kumagai and Oba) uses a static permittivity of 11.5 to 11.6 by axis.", "Only the nearest neighbours are listed, so longer bonds may be left out.", "A shallow level's depth isn't the hybrid's own, since the model takes its mass and permittivity from the study in r²SCAN.", "The remaining notes are on the crystal's structure and ground state.", "The gap in r²SCAN is typically 20 to 30% too narrow, by our tests."], "caution": "Some of these results are doubtful; see the notes after them.", "structure": {"cell": {"a": 11.867, "b": 5.424, "c": 5.443, "beta": 116.99}, "sites": [["Zn", "4c", 0.1287, 0, 0.8704], ["Si", "4c", 0.1269, 0.5136, 0.3824], ["As", "2a", 0, 0.2698, 0], ["P", "2b", 0, 0.7427, 0.5], ["P", "4c", 0.2499, 0.7595, 0.268]], "relaxed_in": "r²SCAN", "starting_structure": "a calculated one from the Materials Project"}, "values": {"host_band_gap_eV": 1.93, "stable_charges": [0, -1], "transition_levels": [{"charges": "0/-1", "above_valence_band_eV": 0.04, "below_conduction_band_eV": 1.9, "kind": "shallow acceptor"}]}, "ground_state": {"method": "r²SCAN", "program": "our DFT code", "energy_above_hull_meV_per_atom": 4, "magnetic_order": "none"}, "notes_on_the_results": {"notes": ["VASP then ran DD-RSH-CAM on two of the defect's structures and on the perfect cell, with the atoms held. Those are the states that were stable in r²SCAN or might become so, and the hybrid hasn't tested any other charge. The valence-band top is the perfect cell's highest level, moved by r²SCAN's step from its k-point to the true top, and the gap of 1.9 eV is DD-RSH-CAM's by our DFT code. DD-RSH-CAM's share of exact exchange falls from 100% at short range to 10% at long range, which is the inverse of the crystal's electronic permittivity, and is half way between at 0.4 Å.", "As the Fermi level rises through the gap, the defect's charge goes from 0 to −1. (0/−1) is shallow: no deeper state of its hole was found, and a hydrogen-like model with a calculated band mass of 0.35 free-electron masses binds it by roughly 0.036 eV. No positive state was found to be stable in the gap.", "Counting from the valence-band top, the study from r²SCAN's energies, in HSE06's gap of 1.9 eV, has (0/−1) shallow, about 0.036 eV from its own band's edge by a hydrogen-like model.", "At a charge of −1, it has 3 P at 2.38 Å and 1 As at 2.43 Å, where Zn had 3 P at 2.37 Å and 1 As at 2.44 Å.", "In DD-RSH-CAM some of the charge is in a band at a charge of 0, so that state is left out.", "These further numbers aren't settled. A state at a charge of 0 isn't counted, since some of the charge is in a band. If it is counted, then by DD-RSH-CAM's own states, at 0 and −1, (0/−1) lies 0.14 eV above the valence-band top. The energy of so spread a hole depends on the cell. At its one k-point, the perfect crystal's highest filled level lies 0.25 eV below the valence-band top, and the hole gains up to 0.20 eV by exchange with itself."]}, "run_times": {"this_property": ["Our DFT code, r²SCAN DFPT permittivity and Born charges with their ground state (8 atoms, 128 k-points, 320-point k-mesh for the field's response in a reduced basis): 3.3 min on 16 vCPUs (Intel Xeon).", "Our DFT code, RPA@r²SCAN dielectric matrix at one q-point with its ground state (8 atoms, 4 k-points, 651 empty bands, 150 eV screening cutoff): 17 s on 16 vCPUs (Intel Xeon).", "Our DFT code, DD-RSH-CAM single point (8 atoms, 5×5×5 k-mesh): 2.0 min on 16 vCPUs (Intel Xeon).", "Our DFT code, DD-RSH-CAM's screened stand-in single point with band energies (8 atoms, 5×5×5 k-mesh, bands at 3 k-points): 3.4 min on 16 vCPUs (Intel Xeon).", "Our DFT code, r²SCAN single point (8 atoms, 60 k-points): 5 s on 4 vCPUs (Intel Xeon).", "Our DFT code, HSE06 single point with band energies (8 atoms, 5×5×5 k-mesh, bands at 3 k-points): 59 s on 16 vCPUs (Intel Xeon).", "Our DFT code, r²SCAN single point with band energies (8 atoms, 128 k-points, bands at 4 k-points): 8 s on 4 vCPUs (Intel Xeon).", "Our DFT code, r²SCAN DFPT Γ-point phonons, permittivity and Born charges with their ground state (8 atoms, 128 k-points, 320-point k-mesh for the field's response in a reduced basis): 3.0 min on 16 vCPUs (Intel Xeon).", "pydefect, finite-size charge corrections, 6 runs: 2 s each on 4 vCPUs (AMD EPYC), summing to 12 s.", "Its runs, timed or not, include those on the perfect crystal, and the semilocal search for the defect's structures."]}}